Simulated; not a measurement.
{"formula": "Mo2Ir3B5", "space_group": "Imm2", "property": "Mössbauer parameters", "of": {"nucleus": "193Ir"}, "method": {"name": "r²SCAN", "program": "dft", "known_error": "These runs use's own PAW data, which differ from the ground state's."}, "notes": ["Spin–orbit coupling is left out, which can move the gradients at and beside Ir. In our tests it moved some heavy elements' by next to nothing, and Bi's in Bi₂Se₃ by over half.", "The line was fitted to shifts from −2.26 to +0.26 mm/s, so one outside that range may be further off."], "values": {"sites": {"Ir1": {"isomer_shift_mm_per_s": 0.36, "quadrupole_splitting_mm_per_s": -1.62, "Vzz_1e21_V_per_m2": -10.2, "asymmetry": 0.38, "Vzz_axis": "along b"}, "Ir2": {"isomer_shift_mm_per_s": 0.06, "quadrupole_splitting_mm_per_s": 1.82, "Vzz_1e21_V_per_m2": 11.2, "asymmetry": 0.57, "Vzz_axis": "along a"}}, "mean_isomer_shift_mm_per_s": 0.16}, "structure": {"cell": {"a": 2.884, "b": 15.646, "c": 4.699}, "sites": [["Mo", "4d", 0, 0.3484, 0], ["Ir", "2a", 0, 0, 0.4976], ["Ir", "4d", 0, 0.0941, -0.0009], ["B", "2b", 0, 0.5, 0.3402], ["B", "4d", 0, 0.2202, 0.1979], ["B", "4d", 0, 0.2211, 0.8007]], "relaxed_in": "r²SCAN", "starting_structure": "a calculated one, made by putting other elements into a structure from the Materials Project or the Crystallography Open Database and relaxing it with the learned potential PET-OMat"}, "ground_state": {"method": "r²SCAN", "program": "dft", "energy_above_hull_meV_per_atom": 0, "magnetic_order": "none"}, "notes_on_the_results": {"notes": ["The parameters are for atoms at rest. Velocities are for the γ ray of 73 keV. The splitting has the sign of eQVzz, for the ground level's tabulated quadrupole moment Q of +751 mb (Stone, IAEA, INDC(NDS)-0833, 2021). A site's number counts its element's sites in the structure's order.", "By Löwdin's projections in the DFT code, Ir1's d orbitals hold 7.83 electrons, and dxy + dx²−y² − (dxz + dyz)/2 − dz² is −0.12, with z along the axis of Vzz; Ir2's d orbitals hold 7.75 electrons, and dxy + dx²−y² − (dxz + dyz)/2 − dz² is −0.06, with z along the axis of Vzz. These counts move charge from anions to cations, so they compare only between sites with like neighbours, and to about 0.03 electron. A positive imbalance makes Vzz more positive, but uneven p orbitals, which aren't counted, often outweigh it.", "The isomer shift is against Ir metal, from the density at the nucleus by a straight line that is fitted to the measured shifts of 7 sites. So few sites make the known error itself unsure, and five of them are complex ions, which we calculated in salts of our own choice."]}, "run_times": {"this_property": ["r²SCAN single point with electric field gradients (10 atoms, 3,840 k-points): 2.2 min on 4 vCPUs (Intel Xeon).", "r²SCAN single point with electric field gradients on a coarser k-mesh as a check (10 atoms, 1,875 k-points): 35 s on 4 vCPUs (Intel Xeon).", "r²SCAN single point (10 atoms, 972 k-points): 41 s on 4 vCPUs (AMD EPYC).", "Together these used 14 vCPU-minutes."]}}